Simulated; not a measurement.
{"formula": "La2Pd4BiAs3", "space_group": "P-4m2", "property": "optical response and colour of a metal", "method": {"name": "r²SCAN", "program": "dft", "known_error": "In our tests on 21 metals, its reflectance near 633 nm missed the measured one by 4 percentage points in the median, but by 19 to 28 in copper, TiN and AuAl₂, and in an earlier test by 38 in VN."}, "notes": ["The spectrum is that of independent particles, without local fields or spin–orbit coupling. The free electrons' damping isn't calculated, but taken as 0.1 eV. The transitions between bands are smeared by 0.1 eV, and their lifetimes, which would smooth peaks and dips, are left out.", "A reflectance is a flat surface's at normal incidence, and the colour is that of its mirror reflection in daylight. They and ε are means over polarisations. The film is free-standing and has that mean ε, and the sunlight is AM1.5G. The sphere is far smaller than the wavelength, and a value for a range is a mean over photon energy.", "r²SCAN misplaces the f levels of La, so the transitions from or to them are unreliable.", "The lowest plasmon is taken as the first energy at which ε₁ rises through zero with an ε₂ under 2, or under 5 if that zero is sharp. The strongest peak of energy loss can lie far higher. Over 8 eV ε₁ often grazes zero, so the plasmon can be many eV wide, and another zero could have counted. Its energy hasn't been tested against measurement."], "values": {"unscreened_plasma_energy_of_free_electrons_eV": 3.34, "least_unscreened_plasma_energy_over_polarisations_eV": 2.51, "polarisation_of_plasmon_and_onset": "across c", "lowest_plasmon_eV": 12.95, "interband_onset_eV": null, "reflectance_percent": {"450 nm": 45, "550 nm": 47, "633 nm": 46, "650 nm": 47}, "permittivity_at_633_nm": {"ε1": 2.6, "ε2": 15}, "interband_ε2": {"0.5 eV": 53, "0.75 eV": 38, "1 eV": 28, "1.25 eV": 21, "1.5 eV": 15, "2 eV": 15, "3 eV": 11, "5 eV": 8.2}, "colour_CIELAB": {"L*": 74, "a*": 0, "b*": 1, "C*": 1}, "sunlight_absorbed_by_an_opaque_piece_percent": 47, "daylight_through_a_10_nm_film_percent": 30, "width_of_hyperbolic_range_eV": 0.0, "absorption_of_a_small_sphere_in_water_um2_per_um3": {"400 to 700 nm": 18, "700 to 1350 nm": 6.9}, "mean_interband_ε2_from_800_to_2500_nm": 29}, "structure": {"cell": {"a": 4.381, "c": 10.917}, "sites": [["La", "2g", 0, 0.5, 0.2259], ["Pd", "1a", 0, 0, 0], ["Pd", "1b", 0.5, 0.5, 0], ["Pd", "2g", 0, 0.5, 0.6503], ["Bi", "1c", 0.5, 0.5, 0.5], ["As", "1d", 0, 0, 0.5], ["As", "2g", 0, 0.5, 0.874]], "relaxed_in": "r²SCAN", "starting_structure": "a calculated one from the Alexandria database"}, "ground_state": {"method": "r²SCAN", "program": "dft", "energy_above_hull_meV_per_atom": 80, "magnetic_order": "none"}, "notes_on_the_results": {"notes": ["The free electrons' plasma energy is 3.34 eV (3.7 across c and 2.5 along c). The plasmon is given for light polarised across c, where the crystal conducts best. That polarisation's ε₁ first rises through zero at 1.91 eV, but with an ε₂ of 13 that is too damped to count as a plasmon. The lowest zero that is sharp, or has little loss, is the plasmon at 12.95 eV.", "For light polarised across c, the ε₂ of the transitions between bands is already over 1 at 0.3 eV, the lowest energy that is looked at, so no onset is given. A clear window, in which it stays under 1 just above the plasmon, is looked for only where the plasmon lies under 5 eV.", "The absorption of a small sphere of it in water has no strong, clear peak between 0.5 and 5 eV, but rises to 56 μm² per μm³ by 5 eV. The sphere's plasmon needs ε₁ near −3.5 and a small ε₂.", "From 4.46 eV to 5.31 eV, ε₁ is negative for one polarisation and positive for another, and that is the widest of several such stretches. But to count as hyperbolic it has to be larger in size than ε₂ in both, and no such range is 0.05 eV wide. Within that stretch it comes nearest at 5.16 eV, where ε is 0.53 + 7.3i across c and −1.4 + 9.4i along c."]}, "run_times": {"this_property": ["r²SCAN single point with independent-particle optics (10 atoms, 294 k-points, 147-point k-mesh for the optics, 182 bands, k·p interpolation between the k-points): 1.9 min on 4 vCPUs (Intel Xeon)."]}}